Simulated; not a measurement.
{"formula": "SrUBr6", "space_group": "C2/c", "property": "magnetic ordering temperature, exchange couplings and magnons", "method": {"name": "r²SCAN+rVV10 fit to collinear orders' energies, with a classical Monte Carlo", "program": "The DFT code and UppASD 6.0.2", "known_error": "Our tests had too few crystals with such spins to give its error."}, "notes": ["These values belong to the calculated collinear order, which may well not be the real one, and another order would have others.", "The couplings are from the energies of collinear orders, with the relaxed crystal held. 15 runs were made, in cells of up to 32 atoms. The k-meshes have 16 to 45 points.", "The Curie–Weiss temperature is much rougher than an ordering temperature, and can have the wrong sign where couplings compete.", "With the same couplings, quantum spins S would have mean-field and Curie–Weiss temperatures (S + 1)/S times as large as these classical ones.", "The remaining notes are on the crystal's structure and ground state.", "A partly filled 5f shell has several states in r²SCAN, and a calculation can end in one that is up to 0.1 eV per atom above the lowest, with another gap and another ranking of the magnetic orders.", "The ground state's moments on uranium are the spins alone, without the orbital moments that spin–orbit coupling brings. The real moments on uranium, and their order, may be quite different, or they may vanish.", "r²SCAN puts the filled 5f levels of uranium too high and the empty ones too low, so the real gap may be much wider than r²SCAN's, as it was by 1.5 to 2 eV in our tests of three dioxides.", "With spin–orbit coupling a gap in r²SCAN+rVV10 is usually too narrow, so it needn't be nearer the real one than the gap without.", "r²SCAN+rVV10 can choose the wrong magnetic order, or give one to a crystal that really has none."], "caution": "Some of these results are doubtful; see the notes after them.", "values": {"curie_temperature_K": null}, "structure": {"cell": {"a": 7.634, "b": 12.697, "c": 12.715, "beta": 101.81}, "sites": [["Sr", "4e", 0, 0.0775, 0.25], ["U", "4e", 0, 0.4172, 0.25], ["Br", "8f", 0.107, 0.2625, 0.1225], ["Br", "8f", 0.1136, 0.4259, 0.6278], ["Br", "8f", 0.1533, 0.0839, 0.6195]], "relaxed_in": "r²SCAN+rVV10", "starting_structure": "a guess, made by putting other elements into another crystal's structure, and relaxing or resizing it with learned potentials"}, "ground_state": {"method": "r²SCAN+rVV10", "program": "dft", "energy_above_hull_meV_per_atom": 38, "magnetic_order": "ferromagnetic", "kind_of_order_is_decided_in_this_method": false}, "notes_on_the_results": {"notes": ["The fit is too poor for any of the figures below to be given as a value. Such a misfit comes from couplings of more than two spins, from orbitals that are filled differently in different orders, or from longer couplings than could be fitted.", "They are fitted to E = −Σ J e·e over pairs of unit vectors, so a positive J favours parallel spins. There are 6 couplings, out to 9.1 Å, which take in those of longer bonds. Of the couplings, 5 are too small to tell from none, and taken as none. The fit misses the energies by 5.1 meV per spin, where those energies span 22 meV per spin. The spins are U 2.0 μB, by the orders' net moments. Spin–orbit coupling is left out, and the functional describes the f moments of U badly, so what follows may be far from the truth.", "The chief couplings in meV, each with the first atom's number of such neighbours: U–U +2.46 (4 at 7.41 Å).", "All of one atom's couplings add up to: U +9.82 meV.", "In the model this order is stable against every small turn, so no spiral, canting or other order lies lower.", "In a classical Monte Carlo (UppASD) it orders at 17 K, against 38 K in mean field. In one direction its order has next to no stiffness, since its layers or chains are hardly coupled or since couplings cancel, and a lone layer or chain of such spins never quite orders. So the Monte Carlo's figure is only an estimate: the temperature at which the order spreads across the finite sample that was simulated, or across one of its layers. Whether and where the real crystal orders would depend on its anisotropy and on quantum fluctuations, which are left out. The Curie–Weiss temperature is +38 K for these classical spins.", "Magnons, by UppASD's linear spin-wave theory without anisotropy: their band is 20 meV wide, and some spins twist almost freely, at least in one direction, so no stiffness is given for the long waves.", "The remaining notes are on the crystal's structure and ground state.", "The magnetic order is undecided, since the states that were compared may fill their orbitals differently."]}, "run_times": {"this_property": ["r²SCAN+rVV10 single point, 15 runs (spin-polarised): from 23 s (32 atoms, 18 k-points) to 2.5 min (32 atoms, 16 k-points) on 16 vCPUs, summing to 20 min.", "UppASD, classical Heisenberg Monte Carlo temperature scan with the model's ground state and spin waves (2 spins and 4 couplings per cell, supercells of some thousands of spins): 20 s on 16 vCPUs (Intel Xeon).", "Together these used 5.3 vCPU-hours."]}}